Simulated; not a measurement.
{"formula": "YbAg3Al2", "space_group": "Cmmm", "property": "plasma frequency and Fermi velocity", "method": {"name": "r²SCAN", "program": "The DFT code and BoltzTraP2 26.3.1", "known_error": "In our tests on 28 metals, its plasma frequencies missed the measured ones by 13% in the median and were mostly too high, most of all in the magnets Fe and FeSn, at 1.7 and 2.6 times the measured."}, "notes": ["BoltzTraP2 interpolated the bands from 5556 irreducible k-points. The sums over the Fermi surface are at 300 K, without spin–orbit coupling. The plasma frequency is Drude's, unscreened. All electrons are taken to have one mean free path λ, which isn't calculated. Correlations that make electrons heavier are left out.", "The remaining notes are on the crystal's structure and ground state.", "r²SCAN binds trivalent Yb too weakly, by about 0.6 eV for each Yb atom beyond its usual error, and divalent YbCl₂ by 0.4, in our tests against measurement. It also puts Yb's filled 4f levels too high, which narrows the gap of a compound of divalent Yb or closes it."], "caution": "The crystal's structure or ground state is in some doubt; see the notes after the results.", "values": {"plasma_frequency_eV": 4.72, "rms_fermi_velocity_1e5_m_per_s": 5.7, "resistivity_times_mean_free_path_1e-16_ohm_m2": 13.7, "lowest_plasma_frequency_eV": 4.38, "highest_plasma_frequency_eV": 4.96, "resistivity_times_mean_free_path_along_best_axis_1e-16_ohm_m2": 12.6, "resistivity_times_mean_free_path_along_worst_axis_1e-16_ohm_m2": 15.5}, "structure": {"cell": {"a": 5.353, "b": 9.573, "c": 4.499}, "sites": [["Yb", "2a", 0, 0, 0], ["Ag", "2c", 0.5, 0, 0.5], ["Ag", "4i", 0, 0.3216, 0], ["Al", "4f", 0.25, 0.25, 0.5]], "relaxed_in": "r²SCAN", "starting_structure": "a guess, made by putting other elements into another crystal's structure, and relaxing or resizing it with learned potentials"}, "ground_state": {"method": "r²SCAN", "program": "dft", "energy_above_hull_meV_per_atom": 0, "magnetic_order": "none"}, "notes_on_the_results": {"notes": ["The plasma frequency is 4.96 eV along c, 4.80 along a and 4.38 along b, with a root mean square of 4.72. On their own k-mesh, these sums have 0.50 states per eV and atom at the Fermi level.", "The resistivity times λ is 12.6 × 10⁻¹⁶ Ω m² along c, 13.3 along a and 15.5 along b, with a harmonic mean of 13.7.", "The remaining notes are on the crystal's structure and ground state.", "Spin–orbit coupling takes the ground state's density of states at the Fermi level from 0.57 to 1.41 per eV per atom. So large a change may come from a sharp peak, and is then unreliable."]}, "run_times": {"this_property": ["r²SCAN single point with band energies (6 atoms, 360 k-points, bands at 125 k-points): 12 s on 4 vCPUs (Intel Xeon).", "r²SCAN single point with band energies, 12 runs (6 atoms, 360 k-points): from 6 s (bands at 320 k-points) to 26 s (bands at 1,389 k-points) on 16 vCPUs, summing to 2.7 min.", "BoltzTraP2, band interpolation and Boltzmann transport, 4 runs (6 atoms, 11 bands): from 26 s (125 irreducible k-points) to 46 s (2,024 irreducible k-points) on 4 vCPUs (Intel Xeon), summing to 2.2 min.", "BoltzTraP2, band interpolation and Boltzmann transport (6 atoms, 11 bands, 5,556 irreducible k-points): 2.4 min on 32 vCPUs (AMD EPYC).", "Together these used 2.1 vCPU-hours."]}}